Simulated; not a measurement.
{"property": "XPS core-level shifts at a defect", "host": "wurtzite GaN", "formula": "GaN", "space_group": "P6_3mc", "defect": "S on a site of N next to Zn on a site of Ga", "symbol": "S_N–Zn_Ga(0)", "charge": 0, "series": ["Core-level shifts of S in wurtzite GaN", "Core-level shifts of Zn in wurtzite GaN", "Core-level shifts of the host's atoms around a guest on a site of N next to Zn on a site of Ga in wurtzite GaN"], "method": "Every value is calculated by DFT, and not measured, in the plane-wave PAW program VASP 6.6.1. The cell has 156 sites, on a lattice from r²SCAN in our DFT code, with one mean-value k-point, a cutoff of 410 eV, a finer grid for the density than usual and the PAW files Ga_d_GW, N, S_GW and Zn. The start is the lowest state of this charge in an earlier search of many sites, shapes and spins, in r²SCAN and HSE06. Its relaxation is in the meta-GGA r²SCAN, as a closed shell. That state's bonds, charges and core levels are used to choose at most three atoms, within 5.5 Å of the defect. On that structure, r²SCAN, the screened hybrid HSE06 and the GGA PBEsol give each one's binding energy as the difference of two total energies (ΔSCF), without and with a whole core hole. Its electron leaves the cell, the valence electrons relax, and the atoms and the other core electrons are held. The hole has no spin, and there is no spin–orbit coupling. Such an energy holds a constant of the PAW file, so only its shift is given, from a reference in the same supercell. Our own code aligns each cell with the perfect one by its far atoms' core levels, and takes out the potential of a charged defect's images, as Kumagai and Oba's point charges (Phys. Rev. B 89, 195205) in the crystal's calculated static permittivity. Bader charges are from critic2, with the smooth valence density summed in the whole density's basins, so they can differ from all-electron ones. The warm-ups start from neutral atoms' density, which in a charged cell draws a harmless warning from VASP's mixer (BRMIX).", "definitions": "A positive shift is to a higher binding energy. It's that between two peaks of one sample, with one Fermi level, in the limit of few defects. A defect that moves the Fermi level also moves all the peaks together, which isn't counted. A charged defect's own potential is counted, with no screening by free carriers or by a nearby defect of the other sign. The initial-state part is from the Kohn–Sham core level in the ground state, and the screening part is the rest, which is negative where the electrons screen the hole better than at the reference. The final state is the one that an SCF with a closed shell reached, and there are no satellites, widths or intensities. Few atoms lie beside a dilute defect, so a shift doesn't show that its peak could be seen. A small v is a vacancy.", "lab_check": "This method missed its lab check, whose mark was a mean miss of 25%. On 36 shifts of a host's atom with one or two known bonds changed, r²SCAN's mean miss was 0.63 eV, or 56% of the measured shifts' mean size (59% in HSE06 and 52% in PBEsol). Of the 34 that were measured at 0.3 eV or more, it gave 33 the right sign and 1 almost no shift, but it gave the smaller shift of Si–H in silicon the wrong sign. All are lines of O, C, Si, Ge or As, so no metal's line was checked, and none was measured at a lone defect in a bulk crystal. They are of the same bond at a surface, at an interface or in a film, where its strain, screening and charge differ. Our shift was too large in 13 of the 14 where our defect was charged (mostly O–H), and too small in 15 of the 22 where it was neutral. On 6 shifts between two forms of a guest, mostly in heavily doped or implanted samples, r²SCAN's mean miss was 2.55 eV (89%), with every sign right. Most of that miss is from two shifts in SiO₂ between forms of opposite charge, which it made about 2.5 times too large.", "known_error": "In our tests in r²SCAN, a cell about twice as large moved 35 shifts at 16 charged defects by a mean 0.02 eV (1.5% of their mean size) and at most 0.08, and 12 shifts at 6 neutral ones by a mean 0.04 eV (6%) and at most 0.15, at a deep defect in silicon. A cutoff of 600 eV with harder PAW files for the light elements moved 20 shifts by a mean 0.01 eV (0.7%). Like atoms' core levels in the perfect cells differ by up to 0.04 eV, and mostly by under 0.01, so a shift of under 0.1 eV means little. Searching 61 defects again, with three times the random moves, found a lower state at 7 of their 183 stable charges (4%).", "notes": ["In our tests on a few gas molecules, the frozen core of this PAW file for S made S 2p shifts about 6% larger than all-electron ΔSCF's in PySCF."], "lines": [{"line": "S 2p", "atom": "S1", "which": "the defect's own S", "neighbours_in_r²SCAN": "3 Ga at 2.23 to 2.24 Å and 1 Zn at 2.27 Å", "Bader_charge_in_r²SCAN_e": -1.01, "against": "the line of S_N(+1) in the same crystal", "shift_eV": {"r²SCAN": -0.7, "HSE06": -0.72, "PBEsol": -0.68}, "agreement_between_methods": "The three methods agree on the sign. They span 0.04 eV, or 6% of their mean size.", "parts_in_r²SCAN_eV": {"initial_state": -0.73, "screening": 0.03}, "alignment_and_images_included_in_r²SCAN_eV": -0.37, "reference_sites_in_r²SCAN": [{"neighbours": "4 Ga at 2.25 to 2.27 Å", "Bader_charge_e": -1.02}]}, {"line": "Zn 2p", "atom": "Zn2", "which": "the defect's own Zn", "neighbours_in_r²SCAN": "3 N at 1.97 Å and 1 S at 2.27 Å", "Bader_charge_in_r²SCAN_e": 1.05, "against": "the line of Zn_Ga(-1) in the same crystal", "shift_eV": {"r²SCAN": 0.82, "HSE06": 0.83, "PBEsol": 0.81}, "agreement_between_methods": "The three methods agree on the sign. They span 0.02 eV, or 2% of their mean size.", "parts_in_r²SCAN_eV": {"initial_state": 1.06, "screening": -0.24}, "alignment_and_images_included_in_r²SCAN_eV": 0.4, "reference_sites_in_r²SCAN": [{"neighbours": "4 N at 2.02 Å", "Bader_charge_e": 1.1}]}, {"line": "Ga 2p", "atom": "Ga7", "which": "the Ga whose bonds the defect changes most, or one of several such, which is on or near a site of its own, 2.2 Å from the nearest part of the defect", "neighbours_in_r²SCAN": "3 N at 1.92 Å and 1 S at 2.23 Å", "Bader_charge_in_r²SCAN_e": 1.54, "against": "the line of Ga in the perfect crystal", "shift_eV": {"r²SCAN": 0.32, "HSE06": 0.33, "PBEsol": 0.3}, "agreement_between_methods": "The three methods agree on the sign. They span 0.03 eV, or 9% of their mean size.", "parts_in_r²SCAN_eV": {"initial_state": 0.45, "screening": -0.13}, "alignment_and_images_included_in_r²SCAN_eV": 0.03, "reference_sites_in_r²SCAN": [{"neighbours": "4 N at 1.95 Å", "Bader_charge_e": 1.61}]}], "structure_in_r²SCAN": {"shape": "One S lies on a 4-fold site of N, with 3 Ga at 2.23 to 2.24 Å and 1 Zn at 2.27 Å. One Zn lies 0.35 Å from a 4-fold site of Ga, with 3 N at 1.97 Å and 1 S at 2.27 Å. Those two atoms are 2.27 Å apart.", "largest_force_eV_per_Å": 0.02, "triplet_above_the_closed_shell_at_this_structure_and_k_point_eV": 3.13, "nearest_and_most_shifted_atoms": {"columns": "atom, x, y and z (Å from the defect's middle), Bader charge (e), and initial-state shift (eV; Ga 2p, N 1s, S 2p and Zn 2p) from its own site in the perfect crystal, or for one of the defect's own atoms from its reference", "rows": ["S1 -0.926 -0.531 -0.387 -1.01 -0.73", "Zn2 0.926 0.531 0.387 +1.05 +1.06", "N3 2.346 -0.586 -0.403 -1.60 -0.45", "N4 0.665 2.319 -0.402 -1.60 -0.46", "N5 0.658 0.380 2.337 -1.60 -0.43", "Ga6 -0.951 -2.633 0.353 +1.55 +0.44", "Ga7 -2.761 0.496 0.354 +1.54 +0.45", "Ga8 -0.946 -0.543 -2.630 +1.56 +0.41", "Ga9 2.248 3.163 0.259 +1.61 -0.18", "Ga10 3.867 0.365 0.259 +1.61 -0.17", "Ga11 2.241 -0.549 2.882 +1.62 -0.16", "Ga12 0.643 2.215 2.883 +1.62 -0.16", "Ga13 2.245 -2.376 0.265 +1.62 -0.12", "Ga14 -0.933 3.128 0.268 +1.62 -0.12", "Ga15 2.247 -0.546 -2.320 +1.62 -0.13", "Ga16 0.650 2.218 -2.318 +1.62 -0.13"]}, "references": {"S_N(+1)": "One S lies on a 4-fold site of N, with 4 Ga at 2.25 to 2.27 Å.", "Zn_Ga(-1)": "One Zn lies on a 4-fold site of Ga, with 4 N at 2.02 Å."}, "primitive_cell_Å": ["3.1839 0.0000 0.0000", "-1.5920 2.7574 0.0000", "0.0000 0.0000 5.1846"], "supercell_matrix": [[3, -1, 1], [-2, -3, 2], [1, -2, -2]], "nearest_image_Å": 12.6}, "run_times": ["r²SCAN relaxation in VASP, with core levels and a triplet's single point, 3 runs (156 atoms): 846 to 1,252 s each on 16 vCPUs (AMD EPYC).", "r²SCAN relaxation of the perfect cell in VASP, with core levels (156 atoms): 701 s on 16 vCPUs (AMD EPYC).", "r²SCAN single point in VASP, and its Bader charges in critic2, 4 runs (156 atoms): 447 to 605 s each on 16 vCPUs (AMD EPYC, Intel Xeon).", "r²SCAN single points without a core hole and with each, in VASP, from a semilocal warm-up, 5 runs (156 atoms): 970 to 1,756 s each on 16 vCPUs (AMD EPYC, Intel Xeon).", "HSE06 single point without a core hole, in VASP, from a semilocal warm-up, 4 runs (156 atoms): 2,467 to 3,015 s each on 16 vCPUs (AMD EPYC, Intel Xeon).", "HSE06 single point with a core hole, in VASP, from a semilocal warm-up, 7 runs (156 atoms): 1,786 to 2,701 s each on 16 vCPUs (AMD EPYC, Intel Xeon).", "PBEsol single points without a core hole and with each, in VASP, from a semilocal warm-up, 5 runs (156 atoms): 486 to 1,640 s each on 16 vCPUs (AMD EPYC, Intel Xeon).", "PBEsol single point without a core hole, in VASP, from a semilocal warm-up (156 atoms): 181 s on 16 vCPUs (Intel Xeon)."]}